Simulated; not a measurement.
{"formula": "K2NaNiF6", "space_group": "I4/mmm", "property": "phonon spectrum", "method": {"name": "harmonic phonons by finite displacements in r²SCAN+U", "program": "Our DFT code for the forces and phonopy 4.13 for the interpolation, with our own scripts for the force constants and sums", "known_error": "In our tests of r²SCAN, 11 of 136 crystals with a measured structure had an imaginary mode, and in 7 crystals whose lowest mode was at 20i to 73i cm⁻¹, VASP's lay within 9 cm⁻¹ of it."}, "notes": ["The LO–TO splitting is from Born charges and ε∞ found by perturbation theory in our DFT code with PBEsol+U, on the crystal as relaxed in PBEsol+U, with a U of 6.2 eV on Ni, so the longitudinal modes and the highest frequency are less sure than the rest.", "The optical frequencies at Γ are without the shift of the longitudinal modes.", "The zone's boundary is listed only where a wave doubles the cell.", "A negative frequency is an imaginary one.", "Wavevectors q are in the reciprocal axes of the conventional cell.", "The remaining notes are on the crystal's structure and ground state.", "In our tests on five chlorides and bromides, the gap in r²SCAN with a U was up to 1.5 eV too narrow. We have tested no fluoride, whose gap may be several eV too narrow.", "r²SCAN+U can choose the wrong magnetic order, or give one to a crystal that really has none.", "With a U, an order of the d orbitals can distort a crystal far more than it really does."], "caution": "Some of these results are doubtful; see the notes after them.", "values": {"has_imaginary_modes": true, "most_imaginary_frequency_cm-1": -27, "most_imaginary_at": "q = (1/3, 0, 0)", "highest_frequency_cm-1": 678, "optical_frequencies_at_gamma_cm-1": [44, 44, 57, 119, 122, 122, 123, 123, 125, 131, 195, 202, 202, 234, 242, 242, 249, 269, 269, 308, 333, 333, 477, 491, 491, 574, 639], "highest_longitudinal_frequency_at_gamma_cm-1": 678, "frequencies_at_zone_boundary_cm-1": {"q = (1/2, 0, 1/2)": [29, 75, 81, 87, 90, 110, 112, 118, 125, 127, 127, 144, 192, 198, 207, 220, 227, 236, 249, 258, 269, 291, 293, 318, 330, 478, 488, 516, 576, 654], "q = (1/2, 1/2, 0)": [50, 89, 91, 92, 99, 100, 108, 120, 122, 122, 128, 128, 203, 205, 209, 221, 231, 237, 246, 249, 282, 309, 321, 335, 346, 479, 493, 501, 573, 640], "q = (0, 0, 1)": [61, 87, 87, 96, 96, 97, 107, 107, 118, 120, 120, 136, 161, 203, 206, 206, 223, 241, 241, 249, 249, 268, 322, 334, 334, 493, 493, 498, 574, 648]}, "dispersion_cm-1": {"(ζ, 0, 0)": {"ζ = 0": [0, 0, 0, 44, 44, 57, 119, 122, 122, 123, 125, 131, 157, 195, 202, 210, 234, 242, 249, 268, 269, 269, 308, 333, 333, 477, 491, 545, 574, 639], "ζ = 1/3": [-27, 48, 59, 70, 81, 92, 116, 116, 117, 124, 127, 154, 190, 198, 199, 216, 232, 234, 253, 265, 267, 270, 310, 325, 330, 481, 482, 542, 575, 640], "ζ = 1/2*": [-1, 67, 73, 92, 95, 110, 112, 113, 117, 124, 129, 148, 195, 200, 207, 219, 227, 230, 259, 263, 266, 268, 312, 320, 330, 480, 484, 533, 576, 642], "ζ = 1": [61, 87, 87, 96, 96, 97, 107, 107, 118, 120, 120, 136, 161, 203, 206, 206, 223, 241, 241, 249, 249, 268, 322, 334, 334, 493, 493, 498, 574, 648]}, "(ζ, ζ, 0)": {"ζ = 0": [0, 0, 0, 44, 44, 57, 119, 122, 122, 123, 125, 131, 157, 195, 202, 210, 234, 242, 249, 268, 269, 269, 308, 333, 333, 477, 491, 545, 574, 639], "ζ = 1/4*": [47, 51, 53, 79, 85, 92, 111, 113, 116, 122, 125, 150, 198, 202, 208, 215, 232, 234, 248, 261, 276, 277, 308, 330, 334, 481, 492, 526, 575, 640], "ζ = 1/2": [50, 89, 91, 92, 99, 100, 108, 120, 122, 122, 128, 128, 203, 205, 209, 221, 231, 237, 246, 249, 282, 309, 321, 335, 346, 479, 493, 501, 573, 640]}, "(0, 0, ζ)": {"ζ = 0": [0, 0, 0, 44, 44, 57, 122, 122, 123, 123, 125, 131, 156, 195, 202, 202, 242, 242, 249, 269, 269, 278, 308, 333, 333, 477, 491, 491, 574, 678], "ζ = 1/2*": [54, 54, 59, 77, 77, 104, 111, 113, 113, 116, 122, 122, 171, 199, 203, 203, 243, 243, 245, 258, 261, 261, 306, 334, 334, 485, 491, 491, 578, 665], "ζ = 1": [61, 87, 87, 96, 96, 97, 107, 107, 118, 120, 120, 136, 161, 203, 206, 206, 223, 241, 241, 249, 249, 268, 322, 334, 334, 493, 493, 498, 574, 648]}}, "density_of_states": {"bin_width_cm-1": 40, "percent_of_modes": [1, 8, 22, 10, 4, 15, 13, 5, 7, 0, 0, 2, 7, 1, 3, 0, 3], "percent_imaginary": 0.2}, "mean_frequency_cm-1": null, "zero_point_energy_meV_per_atom": null, "vibrational_entropy_J_per_K_mol_atoms": null, "isochoric_heat_capacity_J_per_K_mol_atoms": null}, "structure": {"cell": {"a": 5.828, "c": 7.991}, "sites": [["K", "4d", 0, 0.5, 0.25], ["Na", "2a", 0, 0, 0], ["Ni", "2b", 0, 0, 0.5], ["F", "4e", 0, 0, 0.2771], ["F", "8h", 0.2675, 0.2675, 0]], "relaxed_in": "r²SCAN+U (U = 2.4 eV on Ni)", "starting_structure": "a calculated one from the Materials Project"}, "ground_state": {"method": "r²SCAN+U", "program": "our DFT code", "energy_above_hull_meV_per_atom": 0, "magnetic_order": "ferromagnetic", "kind_of_order_is_decided_in_this_method": false}, "notes_on_the_results": {"notes": ["The force constants are from frozen waves at 4 distinct wavevectors, on a superlattice that is at least 11 Å across. One more wave was calculated, where the interpolation was imaginary.", "There are imaginary modes at 1 of the 5 wavevectors that were calculated. The lowest calculated mode is 27i cm⁻¹ at q = (1/3, 0, 0). It has 51% of its kinetic energy on F, 33% on K and 10% on Ni, and moves the atoms mostly perpendicular to c. F moves furthest. So the crystal would distort at 0 K, unless zero-point motion prevents it. Heat can make such a structure stable, which harmonic phonons can't show.", "The sums over the modes don't count as values, since they need every mode to be real. With every imaginary mode, which is 0.2% of all, taken as a real one of the same size, the sums over the zone give a mean frequency of 241 cm⁻¹, a zero-point energy of 44.8 meV per atom, and at 298 K an entropy of 28.4 and a heat capacity of 21.7 J/(K·mol of atoms). The lowest gap in the spectrum runs from 346 to 473 cm⁻¹.", "The forces are those of its calculated ferromagnetic order at 0 K.", "Its d or f orbitals are ordered, and how its modes split depends on which of their states the search found.", "The dispersion's lines are in the reciprocal axes of the conventional cell, and run from Γ up to the wave that doubles the primitive cell. A point with * is interpolated, which is least sure for the lowest branches, and can make a real mode imaginary. At ζ = 0 the longitudinal modes have their shift for that direction. A mode with * that lies below the lowest calculated one may be the interpolation's own error. Here the interpolation may well make the lowest modes too soft.", "The remaining notes are on the crystal's structure and ground state.", "The crystal's relaxation began in space group Fm-3m with 10 atoms in the primitive cell, and didn't keep that symmetry.", "The magnetic order is undecided, since the lowest states are too close to rank with confidence.", "The gap depends on the order: in r²SCAN+U and on the same k-points, another state, with opposed spins and no net moment, has a gap that is 0.23 eV wider."]}, "run_times": {"this_property": ["Our DFT code, r²SCAN+U single point, 2 runs (10 atoms, spin-polarised): 29 s (432 k-points) and 34 s (8×8×8 k-mesh) on 4 vCPUs (AMD EPYC).", "Our DFT code, r²SCAN+U single point, 35 runs (spin-polarised): from 38 s (10 atoms, 8×8×8 k-mesh) to 6.8 min (60 atoms, 72 k-points) on 16 vCPUs, summing to 73 min.", "Our DFT code, PBEsol+U single point, 5 runs (10 atoms, spin-polarised): from 6 s (75 k-points, light settings) to 19 s (7×7×7 k-mesh) on 4 vCPUs (AMD EPYC), summing to 49 s.", "Our DFT code, PBEsol+U search for the lowest filling of the orbitals, 2 runs (10 atoms, 16 k-points, spin-polarised, light settings): 3 to 14 s each on 4 vCPUs (AMD EPYC).", "Our DFT code, PBEsol+U relaxation (10 atoms, 75 k-points, spin-polarised, 7 steps): 15 s on 4 vCPUs (AMD EPYC).", "Our DFT code, PBEsol+U single point with band energies, 3 runs (10 atoms, 7×7×7 k-mesh, spin-polarised): from 14 s (bands at 14 k-points) to 17 s (bands at 6 k-points) on 4 vCPUs (AMD EPYC), summing to 46 s.", "Our DFT code, PBEsol+U DFPT permittivity and Born charges with their ground state (10 atoms, 192 k-points, 384-point k-mesh for the field's response in a reduced basis, 640-point k-mesh for the sum of the electric susceptibility, spin-polarised): 2.1 min on 16 vCPUs (AMD EPYC).", "phonopy, phonon spectrum and thermal properties from given force constants (10 atoms): 5 s on 4 vCPUs (AMD EPYC).", "phonopy, phonon density of states from given force constants (10 atoms): 3 s on 4 vCPUs (AMD EPYC).", "phonopy, phonon dispersion from given force constants (10 atoms): 2 s on 4 vCPUs (AMD EPYC).", "Together these used 20 vCPU-hours."]}}